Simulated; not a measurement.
{"formula": "Sr2MnRh4As3", "space_group": "P-4m2", "property": "plasma frequency and Fermi velocity", "method": {"name": "r²SCAN", "program": "The DFT code and BoltzTraP2 26.3.1", "known_error": "In our tests on 28 metals, its plasma frequencies missed the measured ones by 13% in the median and were mostly too high, most of all in the magnets Fe and FeSn, at 1.7 and 2.6 times the measured."}, "notes": ["BoltzTraP2 interpolated the bands from 975 irreducible k-points. The sums over the Fermi surface are at 300 K, without spin–orbit coupling. The plasma frequency is Drude's, unscreened. All electrons are taken to have one mean free path λ, which isn't calculated. Correlations that make electrons heavier are left out.", "These are the figures of the magnetic order that is given, and can change much with that order.", "The remaining notes are on the crystal's structure and ground state.", "r²SCAN can give a metal moments that are too large, or that the real one lacks, and can choose the wrong order."], "structure": {"cell": {"a": 4.23, "c": 10.33}, "sites": [["Sr", "2g", 0, 0.5, 0.2489], ["Mn", "1a", 0, 0, 0], ["Rh", "1c", 0.5, 0.5, 0.5], ["Rh", "1d", 0, 0, 0.5], ["Rh", "2g", 0, 0.5, 0.8715], ["As", "1b", 0.5, 0.5, 0], ["As", "2g", 0, 0.5, 0.6333]], "relaxed_in": "r²SCAN", "starting_structure": "a calculated one from the Alexandria database"}, "values": {"plasma_frequency_eV": 2.13, "rms_fermi_velocity_1e5_m_per_s": 2.64, "resistivity_times_mean_free_path_1e-16_ohm_m2": 33.0, "lowest_plasma_frequency_eV": 1.18, "highest_plasma_frequency_eV": 2.47, "resistivity_times_mean_free_path_along_best_axis_1e-16_ohm_m2": 24.9, "resistivity_times_mean_free_path_along_worst_axis_1e-16_ohm_m2": 96.9}, "ground_state": {"method": "r²SCAN", "program": "dft", "energy_above_hull_meV_per_atom": 24, "magnetic_order": "antiferromagnetic"}, "notes_on_the_results": {"notes": ["The plasma frequency is 2.47 eV in the ab plane and 1.18 along c, with a root mean square of 2.13. On their own k-mesh, these sums have 0.46 states per eV and atom at the Fermi level.", "The resistivity times λ is 24.9 × 10⁻¹⁶ Ω m² in the ab plane and 96.9 along c, with a harmonic mean of 33.0."]}, "run_times": {"this_property": ["r²SCAN single point with band energies, 11 runs (20 atoms, 243 k-points, spin-polarised): from 48 s (bands at 30 k-points) to 4.9 min (bands at 320 k-points) on 16 vCPUs (AMD EPYC), summing to 38 min.", "BoltzTraP2, band interpolation and Boltzmann transport, 5 runs (20 atoms, 18 bands): from 4 s (65 irreducible k-points) to 18 s (975 irreducible k-points) on 4 vCPUs (AMD EPYC), summing to 37 s.", "Together these used 10 vCPU-hours."]}}